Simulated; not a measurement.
{"formula": "Pb2TiO(AsO4)2", "space_group": "P2_1/c", "property": "Bader charges", "method": {"name": "r²SCAN, with Bader's analysis of the density", "program": "our DFT code", "known_error": "In our tests on over 100 crystals, our DFT code's and VASP's mean charges of an element differed by 0.01 e in the median, and by about 0.3 e at most, in perchlorates, where our DFT code's match a calculation with all the electrons."}, "notes": ["Sites are numbered by element in the order of the structure's list, and are given only where an element's atoms differ by 0.05 e or more.", "A Bader charge is not an oxidation state: in a salt it's usually smaller, and in an alloy it also counts how the atoms share the space.", "Our own script averages the atoms' charges, and gives any maximum of the density on a bond between two like atoms of a non-metal or metalloid to those atoms.", "The values leave out spin–orbit coupling.", "The remaining notes are on the crystal's structure and ground state.", "The gap in r²SCAN is typically 20 to 30% too narrow, by our tests."], "values": {"mean_charges_e": {"Pb": 1.52, "Ti": 2.36, "As": 2.81, "O": -1.23}, "charges_of_unlike_sites_e": {"O1": -1.24, "O2": -1.23, "O3": -1.23, "O4": -1.26, "O5": -1.12, "O6": -1.26, "O7": -1.24, "O8": -1.21, "O9": -1.25}, "mean_basin_volumes_Å3": {"Pb": 20.6, "Ti": 7.1, "As": 7.6, "O": 14.0}}, "structure": {"cell": {"a": 6.849, "b": 16.609, "c": 7.274, "beta": 113.54}, "sites": [["Pb", "4e", 0.2227, 0.0593, 0.4521], ["Pb", "4e", 0.2652, 0.6229, 0.5637], ["Ti", "4e", 0.2392, 0.2447, 0.7147], ["As", "4e", 0.235, 0.0776, 0.9812], ["As", "4e", 0.2614, 0.6623, 0.0332], ["O", "4e", 0.0091, 0.0379, 0.8191], ["O", "4e", 0.064, 0.7164, 0.851], ["O", "4e", 0.1574, 0.6038, 0.1588], ["O", "4e", 0.1698, 0.1408, 0.1374], ["O", "4e", 0.2362, 0.2135, 0.4835], ["O", "4e", 0.3406, 0.1357, 0.849], ["O", "4e", 0.3891, 0.6046, 0.9248], ["O", "4e", 0.4046, 0.0132, 0.1407], ["O", "4e", 0.4408, 0.7303, 0.1842]], "relaxed_in": "r²SCAN", "starting_structure": "a calculated one from the Materials Project"}, "ground_state": {"method": "r²SCAN", "program": "our DFT code", "energy_above_hull_meV_per_atom": 0, "magnetic_order": "none"}, "run_times": {"this_property": ["Our DFT code, r²SCAN single point with Bader charges (56 atoms, 60 k-points): 70 s on 16 vCPUs (AMD EPYC)."]}}